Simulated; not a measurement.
{"formula": "Fe4Ir5Zn", "space_group": "P4/mmm", "property": "relaxed structure and formation energy", "method": {"name": "r²SCAN", "program": "our DFT code", "known_error": "On magnetic metals in our tests, it missed measured formation enthalpies by 0.08 eV per atom and volumes by 2% on average. Its competing phases and elements may have used any of our builds. Put on one zero, their energies agreed within 0.13 meV per atom in nine of ten, but about one magnetic run in fifty ended in another state."}, "notes": ["A learned potential took the relaxation's first steps, and DFT finished it. No distortion of lower symmetry was looked for, except any that an order of spins or orbitals brings, so the crystal may be unstable against one.", "The values with spin–orbit coupling rest on a further run, with no atom moved and the spins started along c. All the others leave it out. In our tests on six compounds, our DFT code and VASP differed by 0.01 eV per atom on average in the coupling's effect on the formation energy.", "The hull is built from a list of measured and predicted phases of these elements, in the same method. Most of those were relaxed by a learned potential and then loosely by DFT, which in a few left the potential's cell as it was.", "In our tests the cohesive energies of 22 transition metals missed by 0.4 eV per atom on average, and a compound carries its elements' errors in proportion.", "The states at the Fermi level are averaged over about 0.1 eV.", "A label such as Fe1 counts that element's sites, in the structure's order.", "The formation energy is relative to ferromagnetic bcc Fe, fcc Ir and hcp Zn.", "Our list of phases has no other structure of this formula, so none was compared.", "r²SCAN puts the magnetic metals Cr, Fe and Co too low in energy beside many of their compounds, so one that has been made can seem unstable, most of all where that element is among its competing phases. In our tests, the formation energies of CoSb, Co₂P, Zr₂Co, HfCo₂, FeGe, FeSi and Cr₃Si lay about 0.1 to 0.2 eV per atom above measured ones, but those of Pt's alloys with Cr or Fe (CrPt₃, FePt, FePt₃ and Fe₃Pt) lay about as far below.", "r²SCAN can give a metal moments that are too large, or that the real one lacks, and can choose the wrong order."], "caution": "Some of these results are doubtful; see the notes after them.", "values": {"formation_energy_eV_per_atom": -0.206, "energy_above_hull_meV_per_atom": 11, "cohesive_energy_eV_per_atom": 5.78, "band_gap_eV": 0.0, "states_at_fermi_level_per_eV_per_atom": 0.25, "unenhanced_sommerfeld_coefficient_mJ_per_K2_per_mol_of_atoms": 0.59, "density_g_per_cm3": 15.49, "volume_Å3_per_atom": 13.4, "magnetic_order": "antiferromagnetic", "kind_of_order_is_decided_in_this_method": true, "net_moment_μB_per_formula_unit": 0.0, "formation_energy_with_spin_orbit_eV_per_atom": -0.193, "band_gap_with_spin_orbit_eV": 0.0, "states_at_fermi_level_with_spin_orbit_per_eV_per_atom": 0.25, "dimensions_of_bonding": 3, "is_polar": false, "nearest_neighbours_Å": {"Fe–Ir": 2.57, "Ir–Zn": 2.6}, "neighbours": {"Fe1": "8 Ir at 2.59 Å and 6 Fe (4 at 2.99, 1 at 3.00 and 1 at 3.01 Å)", "Fe2": "8 Ir (4 at 2.57 and 4 at 2.60 Å), 1 Zn at 2.98 Å and 5 Fe (4 at 2.99 and 1 at 3.01 Å)", "Ir1": "8 Fe at 2.59 Å and 6 Ir at 2.99 Å", "Ir2": "8 Fe (4 at 2.59 and 4 at 2.60 Å) and 6 Ir (1 at 2.98 and 5 at 2.99 Å)", "Ir3": "4 Fe at 2.57 Å, 4 Zn at 2.60 Å and 6 Ir (1 at 2.98, 4 at 2.99 and 1 at 3.03 Å)", "Zn": "8 Ir at 2.60 Å, 2 Fe at 2.98 Å and 4 Zn at 2.99 Å"}, "lowest_mixture_of_other_formulas": [{"formula": "FeIr", "space_group": "Pm-3m", "share_of_atoms": 0.6, "formation_energy_eV_per_atom": -0.2, "structure_is_by_analogy": true}, {"formula": "FeIr2Zn", "space_group": "Fm-3m", "share_of_atoms": 0.4, "formation_energy_eV_per_atom": -0.242, "structure_is_by_analogy": true}], "energy_above_that_mixture_meV_per_atom": 11}, "structure": {"cell": {"a": 2.992, "c": 14.968}, "sites": [["Fe", "2g", 0, 0, 0.1003], ["Fe", "2g", 0, 0, 0.3011], ["Ir", "1c", 0.5, 0.5, 0], ["Ir", "2h", 0.5, 0.5, 0.1996], ["Ir", "2h", 0.5, 0.5, 0.3988], ["Zn", "1b", 0, 0, 0.5]], "relaxed_in": "r²SCAN", "before_relaxation": {"source": "a calculated one from the Alexandria database", "space_group": "P4/mmm", "cell": {"a": 2.702, "c": 18.186}, "sites": [["Fe", "2g", 0, 0, 0.0995], ["Fe", "2g", 0, 0, 0.298], ["Ir", "1c", 0.5, 0.5, 0], ["Ir", "2h", 0.5, 0.5, 0.199], ["Ir", "2h", 0.5, 0.5, 0.3922], ["Zn", "1b", 0, 0, 0.5]]}}, "notes_on_the_results": {"notes": ["The crystal's relaxation moved far from the starting structure.", "Its electrons could fill whole bands, but these overlap the next by at least 1.09 eV."]}, "run_times": {"relaxation_and_ground_state": ["The learned potential PET-OMat, first guess at the structure, which DFT may not use (10 atoms): 15 s on 4 vCPUs (AMD EPYC).", "Our DFT code, r²SCAN single point, 15 runs (10 atoms): from 10 s (324 k-points, light settings) to 40 s (400 k-points, spin-polarised, light settings) on 4 vCPUs (Intel Xeon), summing to 6.2 min.", "Our DFT code, r²SCAN single point, 25 runs (spin-polarised): from 10 s (20 atoms, 196 k-points, light settings) to 22 s (20 atoms, 324 k-points) on 16 vCPUs, summing to 6.0 min.", "Our DFT code, r²SCAN relaxation, 5 runs (spin-polarised): from 9 s (10 atoms, 288 k-points, 4 steps) to 69 s (20 atoms, 144 k-points, 6 steps) on 16 vCPUs, summing to 2.5 min.", "Our DFT code, r²SCAN single point with band energies (20 atoms, 324 k-points, bands at 102 k-points, spin-polarised): 44 s on 16 vCPUs (AMD EPYC).", "Our DFT code, r²SCAN single point with density of states (20 atoms, 98 k-points, 784-point k-mesh for the density of states, spin-polarised): 26 s on 16 vCPUs (AMD EPYC).", "Our DFT code, r²SCAN+SOC single point with density of states (20 atoms, 98 k-points, 784-point k-mesh for the density of states): 2.9 min on 16 vCPUs (AMD EPYC).", "Together these used 3.8 vCPU-hours."]}}